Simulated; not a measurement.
{"formula": "Cu3N", "space_group": "Pm-3m", "property": "band gap", "method": {"name": "HSE06, without phonons or spin–orbit coupling, but for the values that name the coupling", "program": "dft", "known_error": "In our tests on 80 compounds of Cu or Ag, HSE06 missed the measured gap by 0.35 eV on average, and was usually too narrow."}, "notes": ["HSE06's band edges were sought on its k-mesh, at points where the ground state's bands lie at or near their edges, and where its own levels pointed to a narrower gap. So a place that symmetry doesn't fix is usually taken from those bands, and is only rough.", "Coordinates of k are in the reciprocal axes of the conventional cell."], "caution": "The crystal's structure or ground state is in some doubt; see the notes after the results.", "structure": {"cell": {"a": 3.787}, "sites": [["Cu", "3c", 0, 0.5, 0.5], ["N", "1b", 0.5, 0.5, 0.5]], "relaxed_in": "r²SCAN", "starting_structure": "a measured one from the Crystallography Open Database"}, "values": {"band_gap_eV": 0.87, "gap_type": "indirect", "valence_top_at": "R", "conduction_bottom_at": "M", "least_direct_gap_eV": 1.6, "least_direct_gap_at": "near k = (0.5, 0.5, 0.25)", "band_gap_with_spin_orbit_eV": 0.8}, "measured": ["The measured least direct gap is 1.68 eV, at 300 K, by optical absorption, on a polycrystalline film (Birkett et al., Physical Review B, 2017).", "A measured gap includes the effects of vibrations and of spin–orbit coupling, which usually narrow it, and an optical one is lower again by the exciton's binding. Where the gap is indirect, a value that isn't said to be direct or indirect may be the lowest direct gap.", "Measured: band gap 1.75 eV.", "Measured: optical gap 1.92 eV (anti-ReO3, UV-vis absorption).", "Measured on Cu3N (Pm-3m): smallest direct gap 1.79 eV (direct Tauc gap, N-rich film sputtered in pure N2 at 3.5 Pa, surface oxidised, transmission).", "Measured on Cu3N (Pm-3m): smallest direct gap 2.21 eV (film, deposited in pure N2 at 3.5 Pa, Tauc plot).", "Measured on Cu3N (Pm-3m): smallest direct gap 2.22 eV (film, deposited at N2 flow ratio 0.7, 5.0 Pa, Tauc plot)."], "ground_state": {"method": "r²SCAN", "program": "dft", "energy_above_hull_meV_per_atom": 242, "band_gap_eV": 0.23, "magnetic_order": "none"}, "notes_on_the_results": {"notes": ["The gap with spin–orbit coupling is HSE06's, less the 0.07 eV that the coupling takes from the gap in r²SCAN on this structure.", "The remaining notes are on the crystal's structure and ground state.", "Learned potentials relaxed some other structures of this formula and put them higher, and DFT didn't calculate them, so one may still be lower."]}, "run_times": {"this_property": ["HSE06 single point with band energies (4 atoms, 256 k-points, bands at 1 k-point): 12 s on 16 vCPUs (AMD EPYC).", "HSE06 single point (4 atoms, 256 k-points): 4 s on 16 vCPUs (AMD EPYC).", "r²SCAN+SOC single point with band energies (4 atoms, 256 k-points, with a search for the band edges): 41 s on 4 vCPUs (Intel Xeon).", "Together these used 7.0 vCPU-minutes.", "Of these, the runs added for a study of the band edges with spin–orbit coupling used 2.7 vCPU-minutes."]}}